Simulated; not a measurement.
{"formula": "K2Ir3O9", "space_group": "I23", "property": "Mössbauer parameters", "of": {"nucleus": "193Ir"}, "method": {"name": "r²SCAN", "program": "dft", "known_error": "These runs use the DFT code's usual PAW data, as the ground state did."}, "notes": ["The hyperfine field rests on the calculated magnetic order, leaves out its orbital and dipolar parts, which can be as large, and isn't given as a value. It has hardly been tested at this nucleus, and may be several times off.", "Spin–orbit coupling is left out, which can move the gradients at and beside Ir. In our tests it moved some heavy elements' by next to nothing, and Bi's in Bi₂Se₃ by over half.", "The gradients are those of the magnetic state, whose order, uneven filling of the orbitals or slight distortion can give a site a gradient or an asymmetry that the structure's symmetry forbids.", "The gradient at Ir depends on how its open d shell is filled, which spin–orbit coupling, left out here, can change. In our tests on four salts of Fe with nearly degenerate d orbitals, the splittings were mostly 1.6 to 3 times too large.", "The line was fitted to shifts from −2.26 to +0.26 mm/s, so one outside that range may be further off.", "The remaining notes are on the crystal's structure and ground state.", "Without a U, r²SCAN can turn an insulating oxide or halide with moments into a metal.", "The magnetic orders were compared without spin–orbit coupling, which is strong on Ir, and can change which is lowest.", "r²SCAN can give a metal moments that are too large, or that the real one lacks, and can choose the wrong order."], "values": {"sites": {"Ir": {"isomer_shift_mm_per_s": 0.28, "quadrupole_splitting_mm_per_s": -3.4, "Vzz_1e21_V_per_m2": -20.7, "asymmetry": 0.64, "Vzz_axis": "along ⟨100⟩", "contact_hyperfine_field_T": null}}}, "structure": {"cell": {"a": 9.391}, "sites": [["K", "8c", 0.1716, 0.1716, 0.1716], ["Ir", "12e", 0.3403, 0.5, 0], ["O", "12d", 0.3642, 0, 0], ["O", "24f", 0.0072, 0.3483, 0.7032]], "relaxed_in": "r²SCAN", "starting_structure": "a guess, made by putting other elements into another crystal's structure, and relaxing or resizing it with learned potentials"}, "ground_state": {"method": "r²SCAN", "program": "dft", "energy_above_hull_meV_per_atom": 0, "magnetic_order": "antiferromagnetic"}, "notes_on_the_results": {"notes": ["The parameters are for atoms at rest. Velocities are for the γ ray of 73 keV. The splitting has the sign of eQVzz, for the ground level's tabulated quadrupole moment Q of +751 mb (Stone, IAEA, INDC(NDS)-0833, 2021).", "At Ir the calculation gives a contact hyperfine field of size 24.3 T.", "By Löwdin's projections in the DFT code, Ir's d orbitals hold 6.73 electrons, and dxy + dx²−y² − (dxz + dyz)/2 − dz² is −0.19, with z along the axis of Vzz. These counts move charge from anions to cations, so they compare only between sites with like neighbours, and to about 0.03 electron. A positive imbalance makes Vzz more positive, but uneven p orbitals, which aren't counted, often outweigh it.", "The isomer shift is against Ir metal, from the density at the nucleus by a straight line that is fitted to the measured shifts of 7 sites. So few sites make the known error itself unsure, and five of them are complex ions, which we calculated in salts of our own choice.", "The remaining notes are on the crystal's structure and ground state.", "Spin–orbit coupling takes the ground state's density of states at the Fermi level from 0.23 to 0.33 per eV per atom."]}, "run_times": {"this_property": ["r²SCAN single point with electric field gradients (56 atoms, 128 k-points, spin-polarised): 1.8 min on 16 vCPUs (Intel Xeon).", "r²SCAN single point with electric field gradients on a coarser k-mesh as a check (56 atoms, 5×5×5 k-mesh, spin-polarised): 74 s on 16 vCPUs (Intel Xeon).", "r²SCAN single point (56 atoms, 108 k-points, spin-polarised): 3.2 min on 16 vCPUs (Intel Xeon).", "Together these used 1.7 vCPU-hours."]}}